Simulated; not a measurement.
{"molecule": "GaF2Br", "what": "The cross section and rate for the ionisation of bromodifluorogallium by electrons, with its polarisability, in the gas", "formula": "BrF2Ga", "about": "Each species is calculated as one molecule in vacuum, in its lowest form found. Molecules are chosen to fill series, and some have never been made.", "series": ["The ions of MF2Br, in the gas", "The ions of GaBrX2, in the gas", "The ions of GaF2X, in the gas", "The ions of GaFₙBr, in the gas", "The ions of GaF₃₋ₙBrₙ, in the gas"], "method": {"structure": "The lowest form found of the neutral, a singlet, from starts that the learned potential OrbMol-v2 proposed. It was relaxed in ωB97X-D3(BJ), in PySCF.", "cross_section": "The binary-encounter-Bethe (BEB) model of Kim and Rudd (Phys. Rev. A 50, 3954), a formula with no fitted constant, on the binding and kinetic energies of Hartree–Fock orbitals from PySCF 2.15.1. Those are in def2-TZVP. The level with the largest share (94%) of the orbital that ωB97X-D3(BJ)'s ion lacks is moved to ωB97M-V's vertical ionisation energy, as is any that lies above that, and the others keep Hartree–Fock's energies, which are often too deep. The rates depend strongly on those levels, so they're rougher than the peak. It's the total over all the ions that a collision gives, but leaves out excitation followed by autoionisation. Orbitals of like energies are listed together. Atoms beyond Ne have that basis uncontracted, and SBKJC core potentials, after Huo and Kim (Chem. Phys. Lett. 319, 576). Ionisation from those cores is left out.", "on_G₀W₀'s_levels": "The same sum, on ωB97X-D3(BJ)'s orbitals in that basis, with their binding energies from PySCF's G₀W₀ (density-fitted, by analytic continuation), and with no level moved. Each estimates a band of the photoelectron spectrum, without spin–orbit coupling, though beyond about 20 eV a real band often breaks up into satellites. Levels that DFT puts deeper than 40 eV only keep DFT's energies, and are marked so. A level's make-up is Löwdin's, in the free atoms' orbitals.", "dipole_and_polarisability": "ωB97M-V without its VV10 term, in PySCF, with all electrons in x2c-TZVPPall and diffuse functions. The polarisability is the electronic part alone, from the dipole in small static fields."}, "checks_against_measurements": ["On 13 measured peak cross sections of main-group molecules (etchants, CO2 and halides of Si, Ga, Ge and Sn), BEB on Hartree–Fock's levels is off by a mean of 1.54 Å² (20.6%), and it misses the limits that were set beforehand (20% in values, 50% in their differences, and 85% of those with the right sign). Its mean signed error is -9.8%, and its largest is 3.71 Å². Its differences between related molecules are 38% off, and 10 of the 11 that are clearly not zero have the right sign. On those 13, BEB on G₀W₀'s levels is off by 22.7%, and misses the limits too. On 7 more (alcohols, oxides of nitrogen and C2H2), which are too few to judge, the two are off by 12.5% and 20.6%, or 16.1% and 19.5% with a rough value for SiMe4.", "The rates, and the cross sections away from the peak, aren't checked.", "On 240 measured photoelectron bands up to 20 eV, of 50 small closed-shell molecules with no metal (matched in order), G₀W₀ is off by a mean of 0.24 eV (1.6%) and at most 1.0 eV, which passes the limit of 3% that was set beforehand. On 58 measured first bands of closed shells, many with heavy atoms, G₀W₀ is off by a mean of 0.15 eV (1.3%) and at most 0.5 eV, which passes the limit of 3% that was set beforehand. Radicals' aren't checked.", "On 16 measured polarisabilities (of hydrides, halides, three metallocenes and OsO4), ωB97M-V is off by a mean of 0.31 Å³ (3.6%), which passes the limit of 6% that was set beforehand, as do its trends. It had no case like this one, so this counts as unchecked."], "vertical_ionisation_energy_eV": {"ωB97M-V": 11.84, "PBE0-D3(BJ)": 11.85, "r²SCAN-D4": 11.78, "B2GP-PLYP-D3(BJ)": 11.87, "CCSD(T)": 11.93}, "Hartree–Fock_orbitals_[binding_eV,kinetic_eV,electrons]": [[12.4, 20.4, 2, "moved to the ionisation energy"], [12.6, 19.1, 2], [14.3, 34.9, 2], [17.0, 88.2, 4], [17.6, 80.7, 6], [19.3, 71.4, 2], [28.8, 22.4, 2], [34.4, 347.2, 10], [42.3, 108.7, 4], [125.6, 166.6, 6], [181.5, 88.5, 2], [714.9, 1013.4, 4]], "BEB_cross_section_Å²": {"12 eV": 0.0172, "15 eV": 0.632, "20 eV": 2.06, "30 eV": 4.46, "50 eV": 6.71, "70 eV": 7.47, "100 eV": 7.62, "200 eV": 6.59, "500 eV": 4.27, "1000 eV": 2.74}, "its_peak": {"eV": 91, "Å²": 7.64}, "BEB_rate_coefficient_for_Maxwellian_electrons_m³_per_s": {"kT = 2 eV": {"value": 8.2e-17, "with_the_methods'_highest_and_lowest_ionisation_energies": [7.9e-17, 8.4e-17]}, "kT = 3 eV": {"value": 8.9e-16, "with_the_methods'_highest_and_lowest_ionisation_energies": [8.7e-16, 9e-16]}, "kT = 5 eV": {"value": 7.2e-15, "with_the_methods'_highest_and_lowest_ionisation_energies": [7.1e-15, 7.2e-15]}, "kT = 10 eV": {"value": 4.4e-14, "with_the_methods'_highest_and_lowest_ionisation_energies": [4.3e-14, 4.4e-14]}}, "on_G₀W₀'s_levels": {"G₀W₀_levels_[binding_eV,kinetic_eV,electrons,make-up]": [[12.0, 21.9, 4, "94% Br 4p"], [13.6, 57.0, 2, "53% Br 4p, 39% F 2p"], [14.8, 90.6, 4, "98% F 2p"], [15.4, 78.8, 2, "90% F 2p"], [15.5, 68.2, 2, "75% F 2p"], [15.9, 85.1, 2, "90% F 2p"], [17.6, 65.4, 2, "63% F 2p, 20% Ga 4s"], [25.2, 70.3, 2, "72% Br 4s"], [28.7, 302.0, 2, "86% Ga 3d"], [28.7, 347.7, 8, "97% Ga 3d"], [36.4, 108.7, 4, "87% F 2s"], [107.4, 165.4, 6, "100% Ga 3p", "DFT's"], [158.3, 87.8, 2, "100% Ga 3s", "DFT's"], [673.4, 1012.9, 4, "100% F 1s", "DFT's"]], "BEB_cross_section_Å²": {"12 eV": 0.00293, "15 eV": 0.683, "20 eV": 2.46, "30 eV": 5.06, "50 eV": 7.52, "70 eV": 8.34, "100 eV": 8.5, "200 eV": 7.4, "500 eV": 4.82, "1000 eV": 3.09}, "its_peak": {"eV": 92, "Å²": 8.52}, "BEB_rate_coefficient_for_Maxwellian_electrons_m³_per_s": {"kT = 2 eV": 9.4e-17, "kT = 3 eV": 1e-15, "kT = 5 eV": 8.3e-15, "kT = 10 eV": 5e-14}, "agreement": "Its first level, at 11.97 eV, is within 1% of ωB97M-V's vertical ionisation energy without its spin–orbit shift. Its peak is 12% above that on Hartree–Fock's levels, and its rate at kT = 3 eV is 16% above theirs."}, "in_ωB97M-V": {"dipole_moment_D": 1.54, "mean_polarisability_Å³": 6.84}, "atoms_in_ωB97X-D3(BJ)_Å": "Ga 0.000 0.000 0.000; F 0.399 1.050 -1.322; F 1.277 -0.316 1.131; Br -2.029 -0.893 0.237", "run_times": ["ωB97X-D3(BJ) relaxations of a neutral species, with its vibrations, and its single points in four functionals and with spin–orbit coupling, and its ions at that structure, its Hartree–Fock orbitals and its dipole in small fields, in PySCF (4 atoms): 346 s on 4 vCPUs (AMD EPYC).", "ωB97X-D3(BJ) single points of a neutral and its cation, with the neutral's Hartree–Fock orbitals and G0W0 levels, in PySCF (4 atoms): 57 s on 4 vCPUs (AMD EPYC)."]}